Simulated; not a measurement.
{"formula": "Y2WO6", "space_group": "P2_12_12_1", "property": "surface energy and band edges", "of": {"face": "(0 1 0)", "termination": "Y, with O at 0.57 Å beneath it as cut"}, "method": {"name": "r²SCAN on a slab, with HSE06 for the band edges that are marked so", "program": "dft", "known_error": "In our tests on ten faces, ionisation energies were on average 0.4 eV off in HSE06 and 0.8 in r²SCAN, and up to 1.1 and 1.7 too low (MgO), and seven faces' affinities 0.3 and 0.4 eV off on average, and up to 0.9 and 1.2; the surface energy is untested."}, "notes": ["The band edges are the crystal's own, and leave out the face's states in the gap.", "The cut breaks 15.5 Y–O (2.24 to 2.39 Å) bonds per nm², for the two new faces together.", "The slab is bare and stoichiometric. A learned potential (PET-OMat) chose its cut and starting positions, from which r²SCAN relaxed it, with its middle held. A reconstruction may have been missed.", "The values leave out spin–orbit coupling.", "The remaining notes are on the crystal's structure and ground state.", "A real form can lie above another if it is made at high pressure or temperature. DFT can also misrank two forms, as r²SCAN puts rutile above anatase, and hcp Co above bcc.", "In a wide-gap oxide of Ti, V, Nb, Ta, Mo or W, the gap in r²SCAN is typically 0 to 15% below the measured edge of absorption, by our tests."], "caution": "Some of these results are doubtful; see the notes after them.", "structure": {"cell": {"a": 5.22, "b": 9.049, "c": 9.905}, "sites": [["Y", "4a", 0.0196, 0.103, 0.4656], ["Y", "4a", 0.0369, 0.2195, 0.8719], ["W", "4a", 0.0392, 0.495, 0.3471], ["O", "4a", 0.0827, 0.8439, 0.0307], ["O", "4a", 0.1749, 0.9528, 0.2965], ["O", "4a", 0.1831, 0.6374, 0.8194], ["O", "4a", 0.1932, 0.6392, 0.2365], ["O", "4a", 0.2307, 0.1129, 0.0679], ["O", "4a", 0.2525, 0.4102, 0.9936]], "relaxed_in": "r²SCAN", "starting_structure": "a measured one from the Crystallography Open Database", "slab": {"atoms": 108, "thickness_A": 27.1, "surface_cell": {"a": 5.22, "b": 9.91, "gamma": 90.0}}}, "values": {"surface_energy_J_per_m2": 1.09, "ionisation_energy_eV": 7.2, "electron_affinity_eV": 3.29, "ionisation_energy_hse06_eV": 7.99, "electron_affinity_hse06_eV": 2.98, "gap_at_face_eV": 3.57, "filled_surface_states_above_valence_top_eV": 0.23, "empty_surface_states_below_conduction_bottom_eV": 0.1, "tensile_surface_stress_averaged_over_directions_N_per_m": -2.6, "outer_atoms_move_out_from_slab_middle_A": {"Y": -1.35}}, "ground_state": {"method": "r²SCAN", "program": "dft", "energy_above_hull_meV_per_atom": 16, "magnetic_order": "none"}, "notes_on_the_results": {"notes": ["Relaxing moves Y atoms by up to 1.4 Å, so the values are of a face that has rearranged, and may no longer end as it was cut.", "The remaining notes are on the crystal's structure and ground state.", "The crystal lies 16 meV per atom above another structure of this formula, one from the Materials Project in space group P2/c."]}, "run_times": {"this_property": ["The learned potential PET-OMat, first guess at the structure, which DFT may not use (36 atoms): 12 s on 4 vCPUs (AMD EPYC).", "The learned potential PET-OMat, screening and relaxations of candidate slabs, 5 runs: from 2.8 min (at most 128 atoms, 1 face) to 15 min (at most 128 atoms, 11 faces) on 16 vCPUs (AMD EPYC), summing to 29 min.", "r²SCAN relaxation in a fixed cell, 8 runs (8 k-points, cell with vacuum): from 42 s (72 atoms, 7 steps) to 1.7 min (108 atoms, 11 steps) on 16 vCPUs (AMD EPYC), summing to 8.9 min.", "r²SCAN single point, 12 runs (cell with vacuum): from 13 s (72 atoms, 3 k-points) to 59 s (108 atoms, 12 k-points) on 16 vCPUs (AMD EPYC), summing to 6.9 min.", "r²SCAN single point, 3 runs (36 atoms): from 29 s (36 k-points) to 41 s (32 k-points) on 4 vCPUs (AMD EPYC), summing to 1.9 min.", "r²SCAN single point with band energies, 4 runs (108 atoms, bands at 18 k-points, cell with vacuum): from 2.2 min (12 k-points) to 2.4 min (8 k-points) on 16 vCPUs (AMD EPYC), summing to 9.1 min.", "r²SCAN single point with band energies, 2 runs (36 atoms, bands at 1 k-point): 19 s (16 k-points) and 21 s (12 k-points) on 4 vCPUs (AMD EPYC).", "HSE06 single point with band energies (36 atoms, 12 k-points, bands at 3 k-points): 68 s on 16 vCPUs (AMD EPYC).", "HSE06 single point, 4 runs (72 atoms, cell with vacuum): from 86 s (3 k-points) to 2.3 min (6 k-points) on 16 vCPUs (AMD EPYC), summing to 7.5 min.", "Together these used 17 vCPU-hours.", "These runs were for 4 cuts of its faces together."]}}